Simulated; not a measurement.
{"formula": "Mn2AuS4", "space_group": "Fd-3m", "property": "magnetic ground state among collinear orders", "method": {"name": "r²SCAN", "program": "dft", "known_error": "On metals of V to Ni other than oxides and halides in our tests, it told rightly whether a magnet has a net moment or is an antiferromagnet in 82 of 96, made strong magnets' net moments 14% too large on average, and gave moments to 13 of 22 that have no magnetic order. Its competing phases and elements may have used any of our builds. Put on one zero, their energies agreed within 0.13 meV per atom in nine of ten, but about one magnetic run in fifty ended in another state."}, "notes": ["The moments are spins alone, and a site's is that within a sphere whose radius is about 0.4 of its atom's shortest bond.", "The values with spin–orbit coupling rest on a further run, with no atom moved and the spins started along c. All the others leave it out.", "The polarisation is averaged over about 0.1 eV.", "Moments that are too large can reverse the polarisation's sign, as they do in iron.", "Without a U, r²SCAN can turn an insulating sulfide or selenide with moments into a metal, as r²SCAN did GaV₄S₈ in our tests, though most such metals had no gap in HSE06 either.", "r²SCAN can give a metal moments that are too large, or that the real one lacks, and can choose the wrong order."], "caution": "Some of these results are doubtful; see the notes after them.", "values": {"magnetic_order": "ferromagnetic", "kind_of_order_is_decided_in_this_method": true, "net_moment_μB_per_formula_unit": 7.0, "magnetisation_T": 0.62, "site_moments_μB": {"Mn": 3.59, "Au": -0.11, "S": -0.12}, "spin_polarisation_at_fermi_level_percent": 100, "with_spin_orbit": {"sizes_of_spin_moments_μB": {"Mn": 3.59}, "net_spin_moment_μB_per_formula_unit": 7.0}, "without_it_on_the_same_k_points": {"sizes_of_spin_moments_μB": {"Mn": 3.59}, "net_spin_moment_μB_per_formula_unit": 6.99}, "list_of_orders": [{"order": "parallel spins", "energy_meV_per_magnetic_atom": 0}, {"order": "spins opposed in 2/3 of the Mn–Mn pairs at 3.59 Å and 2/3 at 6.23 Å", "energy_meV_per_magnetic_atom": 63}, {"order": "spins opposed in 1/4 of the Mn–Mn pairs at 3.59 Å and half at 6.23 Å", "energy_meV_per_magnetic_atom": 70}, {"order": "spins opposed in 1/3 of the Mn–Mn pairs at 3.59 Å and 2/3 at 6.23 Å", "energy_meV_per_magnetic_atom": 80}]}, "structure": {"origin_choice": 2, "cell": {"a": 10.167}, "sites": [["Mn", "16c", 0, 0, 0], ["Au", "8b", 0.375, 0.375, 0.375], ["S", "32e", 0.2375, 0.2375, 0.2375]], "relaxed_in": "r²SCAN", "starting_structure": "a calculated one from the Alexandria database"}, "ground_state": {"method": "r²SCAN", "program": "dft", "energy_above_hull_meV_per_atom": 47}, "notes_on_the_results": {"notes": ["By their coarse meshes of k-points, the list's energies can be several meV off.", "This is the lowest state found from five collinear starts. The list's distances and energies, per Mn, are from rougher runs with fewer k-points, on the structure relaxed from parallel spins. With the two compared states relaxed and with the full k-points, the best other state lies 44 meV per Mn higher. The list leaves out further states, from +100 up.", "The best other state, which lay at +63 meV per Mn in the rougher runs, has relaxed into a structure that differs from the ground state's by a strain of up to 3.5% and shifts of up to 0.03 Å. A start with parallel spins that is relaxed from there reaches no clearly lower form.", "The minority spin has a gap of 0.16 eV, with the Fermi level within 0.05 eV of its upper edge."]}}